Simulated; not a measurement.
{"what": "The least recoil energy that knocks SiF off a surface, as in sputtering and in the ion step of plasma atomic layer etching", "surface": "bare Si(100), with buckled dimers (p(2×2)), then modified (added F: 2 in the cell, or 1.7 per nm²)", "kick": "It's given to the group SiF, led by its Si, along the outward normal. All its atoms get the same velocity, whereas a real collision usually hits one. Of a recoil of the Si alone, only 60% would be the motion of the group as a whole, so its threshold could be quite different.", "series": "Other records change the material, its ending, the modifier, its coverage, the kicked atoms or the angle.", "method": "Born–Oppenheimer molecular dynamics in plane-wave PAW DFT, with r²SCAN in VASP, a cutoff of 400 eV and no dipole correction. It has a shifted 2×2 mesh, Gaussian smearing of 0.08 eV, whose free energy it follows, and the PAW files F, H and Si.", "search": "The kicked atoms are given one common velocity, and the rest start still, at 0 K. Velocity Verlet moves them on VASP's forces, with no thermostat and a time step that keeps each move under about 0.1 Å. As bonds stretch, the electrons are solved again from spin-polarised starts, and a lower state is taken. A trial near the threshold then goes back to about where that state became the lower. The energy that it still gains is added to the outward motion of the kicked atoms and their ligands. A trial ends once the leading atom has turned back, or has come clear, with whatever it carries, by 2.5 Å more than the covalent radii's sum and at least 4 Å, or by 0.8 Å less once it's over the whole slab and pulled by under 0.2 eV/Å. One that does neither in 1.6 ps or 700 steps, or that nears the slab's next image, counts as not leaving. One that is clear counts as leaving if it has energy to spare. That is its kinetic energy along the normal, less the binding that remains and the numerical drift of the total energy, of which a hot molecule, or one with atoms that weren't kicked, is charged only its rise's share. The binding comes from the slab and the fragment calculated apart, each neutral and as it stands. Kicks are tried until one that takes it off and one that doesn't lie within 6%. That assumes that a stronger kick never does less, which can fail where the atom runs into others or can take them with it. Where that seemed likely, a weaker kick was tried too.", "limits": "This is one site and one direction, and counts only the first flight. What leaves is taken to be neutral, and the electrons stay in their lowest state that was found. Their total spin is free to change, which a real flight may be too quick for, and would then cost more. There are no vibrations, which would spread the threshold, and no spin–orbit coupling, which would lower it for a heavy open-shell atom. It isn't the ion energy at which sputtering begins, since an ion passes on only part of its energy, and that has to be turned outwards.", "check_against_measurements": "Three thresholds in r²SCAN were checked against electron-beam damage. A threshold's largest part is the energy to free an atom, which was checked by 24 elements' cohesive energies, without zero-point or spin–orbit terms. In r²SCAN those are a mean of 0.36 eV (6%) off, and the differences between elements 0.51 eV (25%), of which 94% have the right sign. The three thresholds meet the marks that were set beforehand, but those differences miss theirs, of 20%, so a comparison between elemental solids is rough. Si's own cohesive energy is 4.67 eV, 0.2% over its sublimation enthalpy at 298 K (CODATA, 1989). Its bonds to other elements weren't checked.", "slab": "F₂H₁₆Si₅₆, over 118 Å². The slab was cut from the bulk crystal, with 7 atomic layers and an H-capped back. The lowest 2 layers and their H are held. Of the surface before its modification: The p(2×2) buckling stands in for the real face's closely related c(4×2). The modified layer is the lowest, in r²SCAN+rVV10 in our DFT code, of those that learned potentials proposed after 4,553 trial structures. A plasma leaves a layer that is less ordered, and often thicker. Its lattice is r²SCAN+rVV10's, from our DFT code. Its free atoms were relaxed in r²SCAN in VASP, to a largest force of 0.04 eV/Å.", "threshold_in_r²SCAN": {"eV": 7.91, "between_eV": [7.91, 8.285], "found": "where the spare energy vanishes, by interpolation", "the_Si_leaves_just_above_it_as": "SiF", "ratio_to_the_frozen_removal_energy": 1.31}, "the_kicked_atoms": {"about": "In r²SCAN, before the kick. Bonds are judged by distance, up to 1.25 times the covalent radii's sum, but none is counted between a compound's cations, and only one for an H on a non-metal. Bader's charges scatter by about 0.1 e between like atoms, and divide a bond between the host's own atoms unreliably.", "kicked_mass_Da": 47.1, "depth_of_the_Si_under_the_highest_atom_Å": 1.51, "bonds_to_the_rest_Å": {"Si–Si": [2.35, 2.35, 2.41]}, "bonds_within_the_group_Å": {"Si–F": [1.62]}, "Bader_charges_e": {"the_kicked_Si": 0.85, "the_whole_group": 0.0, "mean_of_the_atoms_that_hold_it": {"Si": 0.22}}, "the_slab's_gap_on_these_k_points_eV": 0.62}, "frozen_removal_energy": {"about": "The energy to take the kicked atoms far away with every atom frozen, theirs and the slab's, as single points on the r²SCAN structure. The slab and the free atoms are each neutral, and each the lowest that a few starting spins led to. The other methods start from r²SCAN's electronic states, and only rVV10 has long-range dispersion. Nothing relaxes, so it's more than a desorption energy.", "eV": {"r²SCAN": 6.03, "r²SCAN+rVV10": 6.19, "PBEsol": 5.85, "RPBE": 5.18, "HSE06": 6.19}, "the_methods": "agree that it costs energy", "spread_eV": 1.0, "spread_%_of_r²SCAN's": 16.7, "moments_in_r²SCAN_μB": {"free SiF": 1, "the slab that is left": 0.01}, "note": "A level of the slab's is partly filled, by the smearing or at only some k-points, so its moment isn't an isolated vacancy's."}, "trials_in_r²SCAN": [{"kick_eV": 7.91, "outcome": "SiF comes clear, but would fall back", "after_fs": 206, "steps_calculated": 80, "highest_rise_of_the_group's_centre_Å": 4.63, "kinetic_energy_along_the_normal_eV": 0.2, "binding_that_remains_eV": 0.16, "spare_eV": -0.01, "gained_by_changes_of_spin_state_eV": 0.05, "drift_of_the_total_energy_%_of_the_kick": 0.6}, {"kick_eV": 8.285, "outcome": "SiF leaves", "after_fs": 132, "steps_calculated": 58, "highest_rise_of_the_group's_centre_Å": 4.2, "kinetic_energy_along_the_normal_eV": 1.03, "binding_that_remains_eV": 0.18, "spare_eV": 0.8, "gained_by_changes_of_spin_state_eV": 0.05, "drift_of_the_total_energy_%_of_the_kick": 0.5}, {"kick_eV": 8.741, "outcome": "SiF leaves", "after_fs": 111, "steps_calculated": 49, "highest_rise_of_the_group's_centre_Å": 4.01, "kinetic_energy_along_the_normal_eV": 1.58, "binding_that_remains_eV": 0.18, "spare_eV": 1.34, "gained_by_changes_of_spin_state_eV": 0.16, "drift_of_the_total_energy_%_of_the_kick": 0.7}], "the_slowest_flight_that_left": {"about": "In r²SCAN, after the kick of 8.285 eV. The rise, the kinetic energy and the pull are along the normal, for the centre of mass of the kicked atoms with any ligands that hung on them, less any that have broken away. Their moment is that within the PAW spheres, which hold only part of it.", "columns": ["fs", "rise_Å", "kinetic_energy_eV", "the_cell's_potential_energy_eV", "pull_back_eV_per_Å", "moment_μB"], "rows": [[9.08, 0.52, 7.31, 0.97, 3.4, 0.0], [19.01, 1.02, 5.24, 2.86, 4.43, 0.0], [30.87, 1.51, 3.51, 4.33, 2.17, 0.19], [45.36, 2.03, 2.68, 5.01, 1.25, 0.15], [61.03, 2.52, 2.11, 5.48, 1.16, 0.11], [80.77, 3.05, 1.55, 5.96, 0.81, 0.18], [99.76, 3.51, 1.26, 6.26, 0.52, 0.22], [122.62, 4.0, 1.07, 6.43, 0.24, 0.26]], "hardest_pull_eV_per_Å": 4.43, "at_a_rise_of_Å": 1.02, "as_SiF_comes_clear": {"angle_from_the_normal_deg": 16, "kinetic_energy_of_its_sideways_motion_eV": 0.09, "kinetic_energy_of_its_rotation_and_vibration_eV": 0.13, "kinetic_energy_of_the_slab_eV": 0.62, "largest_move_of_an_atom_of_the_slab_Å": 1.16}}, "tests_of_the_method": {"The frozen removal energy in r²SCAN on a Γ-centred 3×3 mesh": {"eV": 6.08, "difference_eV": 0.05, "difference_%": 0.8}}, "structure": {"about": "In Å, with atoms counted from 0.", "cell": [[10.872, 0.0, 0.0], [0.0, 10.872, 0.0], [0.0, 0.0, 24.4]], "symbols": ["Si", "Si", "Si", "Si", "Si", "Si", "Si", "Si", "Si", "Si", "Si", "Si", "Si", "Si", "Si", "Si", "H", "H", "H", "H", "H", "H", "H", "H", "H", "H", "H", "H", "H", "H", "H", "H", "Si", "Si", "Si", "Si", "Si", "Si", "Si", "Si", "Si", "Si", "Si", "Si", "Si", "Si", "Si", "Si", "Si", "Si", "Si", "Si", "Si", "Si", "Si", "Si", "Si", "Si", "Si", "Si", "Si", "Si", "Si", "Si", "Si", "Si", "Si", "Si", "Si", "Si", "Si", "Si", "F", "F"], "positions": [[5.436, 5.436, 2.928], [8.154, 8.154, 2.928], [5.436, 0.0, 2.928], [8.154, 2.718, 2.928], [0.0, 5.436, 2.928], [2.718, 8.154, 2.928], [0.0, 0.0, 2.928], [2.718, 2.718, 2.928], [9.513, 6.795, 4.287], [1.359, 9.513, 4.287], [9.513, 1.359, 4.287], [1.359, 4.077, 4.287], [4.077, 6.795, 4.287], [6.795, 9.513, 4.287], [4.077, 1.359, 4.287], [6.795, 4.077, 4.287], [4.622, 4.638, 2.007], [6.25, 6.233, 2.007], [7.356, 7.339, 2.007], [8.951, 8.968, 2.007], [4.644, 10.056, 2.0], [6.227, 0.815, 2.0], [7.338, 1.927, 2.0], [8.969, 3.509, 2.0], [0.791, 6.251, 2.0], [10.08, 4.62, 2.0], [3.533, 8.945, 2.0], [1.903, 7.362, 2.0], [0.814, 0.798, 2.007], [10.057, 10.074, 2.007], [1.92, 1.904, 2.007], [3.515, 3.532, 2.007], [8.11, 5.479, 5.638], [-0.009, 8.161, 5.647], [8.195, -0.034, 5.645], [10.89, 2.7, 5.641], [1.368, 6.767, 6.923], [4.052, 9.538, 6.907], [1.345, 1.373, 7.105], [4.088, 4.052, 7.088], [0.007, 5.39, 8.232], [2.719, 8.152, 8.238], [0.002, -0.007, 8.512], [2.726, 2.716, 8.513], [3.932, 6.794, 9.766], [6.798, 9.658, 9.768], [4.072, 1.201, 9.777], [6.883, 4.03, 9.714], [2.288, 5.841, 11.194], [4.743, 8.848, 10.505], [3.169, -0.453, 11.228], [6.151, 1.955, 10.491], [13.545, 0.045, 5.641], [5.429, 2.727, 5.647], [13.624, -5.477, 5.645], [16.314, -2.724, 5.646], [6.821, 1.349, 6.923], [9.497, 4.093, 6.884], [6.776, -4.058, 7.093], [9.538, -1.37, 7.088], [5.437, -0.001, 8.24], [8.198, 2.711, 8.231], [5.419, -5.431, 8.485], [8.149, -2.701, 8.485], [9.403, 1.389, 9.759], [12.202, 4.187, 9.759], [9.559, -4.166, 9.716], [12.388, -1.355, 9.774], [7.751, 0.432, 11.194], [10.419, 3.172, 10.915], [8.711, -5.994, 10.934], [11.634, -3.434, 10.49], [10.792, 2.796, 12.442], [8.299, 5.284, 12.443]], "held_atoms": [0, 1, 2, 3, 4, 5, 6, 7, 8, 9, 10, 11, 12, 13, 14, 15, 16, 17, 18, 19, 20, 21, 22, 23, 24, 25, 26, 27, 28, 29, 30, 31], "kicked_atoms": [70, 73], "direction_of_the_kick": [0, 0, 1], "moves_of_over_0.2_Å_by_the_end_of_the_trial_at_8.285_eV": {"Si 40": [-0.09, -0.03, 0.25], "Si 47": [0.27, 0.37, 0.23], "Si 48": [-0.11, 0.11, -0.18], "Si 51": [0.03, 0.32, 0.06], "Si 61": [0.04, 0.09, 0.25], "Si 64": [0.09, 0.13, 0.27], "Si 65": [-0.14, -0.08, 0.27], "Si 66": [-0.36, -0.27, 0.23], "Si 68": [-0.12, 0.11, -0.18], "Si 69": [0.25, -0.26, 0.65], "Si 70": [-0.2, 0.18, 4.33], "Si 71": [-0.32, -0.03, 0.06], "F 72": [0.82, -0.82, 0.08], "F 73": [0.89, -0.96, 4.02]}}, "run_times": ["r²SCAN relaxation in VASP (74 atoms): 246 s on 32 vCPUs (AMD EPYC).", "single point in VASP (r²SCAN), 7 runs (72 to 74 atoms): 59 to 1,155 s each on 32 vCPUs (AMD EPYC, Intel Xeon).", "single points of a free atom or molecule in VASP, in several spin states (r²SCAN), 4 runs (2 atoms): 36 to 59 s each on 16 vCPUs (AMD EPYC, Intel Xeon).", "a leg of a r²SCAN trajectory in VASP, 9 runs (74 atoms): 1,412 to 4,735 s each on 32 vCPUs (AMD EPYC, Intel Xeon).", "single points in VASP (r²SCAN, r²SCAN+rVV10, PBEsol, RPBE), 2 runs (72 to 74 atoms): 143 to 160 s each on 32 vCPUs (AMD EPYC).", "single points of a free atom or molecule in VASP, in several spin states (r²SCAN, r²SCAN+rVV10, PBEsol, RPBE) (2 atoms): 80 s on 16 vCPUs (AMD EPYC).", "r²SCAN single point in VASP, with Bader's charges by critic2 (74 atoms): 132 s on 32 vCPUs (AMD EPYC).", "single points in VASP (r²SCAN, HSE06), 2 runs (72 to 74 atoms): 603 to 824 s each on 32 vCPUs (AMD EPYC).", "single points of a free atom or molecule in VASP, in several spin states (r²SCAN, HSE06) (2 atoms): 49 s on 16 vCPUs (AMD EPYC)."]}